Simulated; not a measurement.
{"formula": "LaS", "space_group": "Fm-3m", "property": "the elastic constants, and the bulk, shear and Young's moduli", "method": {"name": "small strains, starting from the crystal as relaxed in r²SCAN+D4", "program": "our DFT code", "run_in": "r²SCAN+D4", "as_run": ["Our DFT code strained the relaxed crystal, in r²SCAN+D4."], "in_general": "The cell is strained slightly along each independent direction, its atoms are relaxed, and the elastic constants are read from the stresses, in the ground state's own method and magnetic order. The moduli are Hill's means for a dense polycrystal at 0 K. They say how a perfect crystal gives at first, and nothing of when it yields or breaks. Our DFT code, VASP or ABINIT gives the forces and stresses, and our own scripts fit the constants to them. Outside our DFT code they also relax the atoms, and they correct VASP's stress for its cutoff."}, "notes": ["Our DFT code strained the relaxed crystal, in r²SCAN+D4."], "caution": "Some of these results are doubtful; see the notes after them.", "values": {"bulk_modulus_in_GPa": 87, "shear_modulus_in_GPa": 42, "Young's_modulus_in_GPa": 109}, "structure": {"cell": {"a": 5.87}, "sites": [["La", "4a", 0, 0, 0], ["S", "4b", 0.5, 0.5, 0.5]], "relaxed_in": "r²SCAN+D4", "starting_structure": "a measured one from the Crystallography Open Database"}, "notes_on_the_results": {"notes": ["Elastic constants in GPa (atoms relaxed under strains of about 2%): C₁₁ = 207, C₁₂ = 26.2, C₄₄ = 23.8.", "A polycrystal, by Hill's mean: bulk modulus 86.6 GPa, shear modulus 42.1 GPa, Young's modulus 109 GPa, Poisson's ratio 0.29. The crystal is so anisotropic that the mean is only a rough guide, since Reuss's and Voigt's bounds put the shear modulus between 33.7 and 50.5 GPa.", "A scan of these strained cells with the program dftd4 found no sharp step in D4."]}, "run_times": {"this_calculation": ["Our DFT code, r²SCAN+D4 relaxation in a fixed cell for the elastic constants, 2 runs (2 atoms, 20×20×20 k-mesh, 1 step): 10 to 23 s each on 16 vCPUs (Intel Xeon).", "Our DFT code, r²SCAN+D4 relaxation in a fixed cell for the elastic constants (2 atoms, 20×20×20 k-mesh, 1 step): 5 s on 4 vCPUs (AMD EPYC).", "dftd4, D4 dispersion coefficients under strain (2 atoms): 1 s on 4 vCPUs (Intel Xeon).", "Together these used 9.2 vCPU-minutes."]}}